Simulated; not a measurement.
{"formula": "CdO", "space_group": "Fm-3m", "property": "relaxed structure and ground state", "method": {"name": "revPBE", "program": "dft", "in_general": "The crystal is relaxed with density functional theory in a plane-wave PAW code, using revPBE, a GGA functional, with spin. DFT starts from a learned potential's guess (PET-MAD or PET-OMat) where that lies near the starting structure, and from the starting structure too where the guess goes far. A few collinear magnetic orders are tried wherever a moment survives, and the relaxation keeps the starting symmetry unless such an order lowers it. All this is at 0 K, for perfectly ordered crystals, without zero-point energy, spin–orbit coupling, a Hubbard U or long-range dispersion forces."}, "structure": {"cell": {"a": 4.808}, "sites": [["Cd", "4a", 0, 0, 0], ["O", "4b", 0.5, 0.5, 0.5]], "relaxed_in": "revPBE", "starting_structure": "a measured one from the Crystallography Open Database", "before_relaxation": {"space_group": "Fm-3m", "cell": {"a": 4.696}, "sites": [["Cd", "4a", 0, 0, 0], ["O", "4b", 0.5, 0.5, 0.5]]}}, "values": {"volume_Å3_per_atom": 13.9, "density_g_per_cm3": 7.67, "formation_energy_eV_per_atom": -0.894, "band_gap_eV": 0.0, "magnetic_order": "none"}, "measured": ["Measured at an unlisted temperature: a = 4.696 Å (Zhang, Physics and Chemistry of Minerals, 1999; COD 9006671). The relaxed volume is 7.3% larger."], "notes_on_the_results": {"notes": ["Relaxed CdO: space group Fm-3m, 2 atoms in the primitive cell, 13.90 Å³ per atom, 7.67 g/cm³", "Neighbours: Cd has 6 O at 2.40 Å [CdO₆ octahedron]. O has 6 Cd at 2.40 Å. The shortest Cd–Cd distance is 3.40 Å.", "Formation energy: −0.894 eV per atom, from hcp Cd (space group P6_3/mmc) and O₂ molecules.", "Magnetism: no moments. No lower state came from starting with parallel spins.", "Band gap (revPBE): none, as the valence and conduction bands overlap, by at least 0.47 eV. The density of states at the Fermi level, averaged over about 0.1 eV, is 0.05 per eV per atom."]}, "run_times": {"this_calculation": ["revPBE single point, 4 runs (2 atoms): from 2 s (7×7×7 k-mesh, spin-polarised) to 5 s (9×9×9 k-mesh, spin-polarised, light settings) on 4 vCPUs (Intel Xeon), summing to 11 s.", "revPBE relaxation, 2 runs (2 atoms): 10 s (20×20×20 k-mesh, 4 steps) and 23 s (15×15×15 k-mesh, 5 steps) on 4 vCPUs (Intel Xeon).", "revPBE single point with band energies, 3 runs (2 atoms, 12×12×12 k-mesh): from 1 s (bands at 5 k-points) to 10 s (bands at 756 k-points) on 4 vCPUs (Intel Xeon), summing to 16 s.", "Together these used 4.0 vCPU-minutes."]}}